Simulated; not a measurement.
{"reaction": "Pb(OiPr)2 → PbH(OiPr) + Me2CO", "what": "β-Hydride elimination from OiPr in diisopropoxolead, in the gas", "ligands": {"OiPr": "isopropoxo"}, "about": "Each species is calculated as one uncharged molecule in vacuum, in its lowest form found, whatever its form in a real solid, liquid or vapour. Molecules are chosen to fill series, and some have never been made.", "series": ["β-Hydride elimination from OiPr in M(OiPr)2, in the gas", "β-Hydride elimination from X in PbX2, in the gas"], "method": {"program": "The DFT code, in Gaussian basis sets, with all electrons and scalar relativity (X2C).", "structures": "Shapes, conformers and spins were searched with the learned potential OrbMol-v2. The lowest few of each spin were then relaxed in PBE0-D3(BJ), which also gave the harmonic vibrations. That used x2c-TZVPPall on C and H, and the energies' basis on other atoms.", "energies": "Single points on those structures, each with a search for lower electronic states, in x2c-TZVPPall (quadruple zeta from K on) with added diffuse functions, and with no counterpoise correction. Open shells are unrestricted, and so is a singlet where that lowers it. Each species has the spin that is lowest in ωB97M-V, which is the main method. ωB97M(2) is a double hybrid.", "CCSD(T)": "On restricted Hartree–Fock orbitals, in x2c-TZVPPall, plus MP2's change on going to x2c-QZVPPall with added diffuse functions. Hf to Hg instead have cc-pwCVTZ-PP and cc-pwCVQZ-PP, with core potentials. The valence is correlated, with any shells just under it, and the rest is frozen. It isn't extrapolated to a complete basis.", "thermal_terms": "An ideal gas at 1 bar, of rigid rotors with PBE0-D3(BJ)'s unscaled harmonic vibrations. The entropy of modes under about 100 cm⁻¹ is damped by Grimme's formula. Only one conformer counts, so entropies and free energies of floppy molecules are rough. All the methods share these terms, and the spin–orbit shift.", "charges_and_bond_orders": "Intrinsic charges and spin populations come from the DFT code's own form of intrinsic atomic orbitals, and bond orders are Wiberg–Mayer indices in similar orbitals.", "spin_orbit_coupling": "Its shift is that of self-consistent two-component PBE0, in a triple-zeta basis with spin–orbit core potentials on heavy atoms. A light degenerate radical has its first-order lowering instead, and a free F, Cl or Br atom has its hydride's shift plus that lowering (an atom's from the DFT code's built-in PBE atom)."}, "check_against_measurements": "This kind of step is unchecked, as the check had no such case. On 16 measured enthalpies of reductive elimination (of H2, CH4, SiH4 or a halogen, mostly from groups 13 and 14), ωB97M-V is off by a mean of 11 kJ/mol (3.7%), and passes the marks that were set beforehand.", "check_of_the_search": "Of 139 random reactions that were searched again, with 2.5 times the effort and other random starts, 0 of 263 species and 2 of 32 saddles came out over 4 kJ/mol lower. The largest fall in a barrier was 41 kJ/mol (13%). The reaction enthalpies moved by a mean of 0.1 kJ/mol (0.04%). That leaves out 1 whose repeat hadn't ended.", "products_less_reactants": {"enthalpy_at_298_K_kJ_per_mol": {"ωB97M-V": 108.0, "PBE0-D3(BJ)": 112.2, "r²SCAN-D4": 115.9, "ωB97M(2)": 117.9, "CCSD(T)": 117.1}, "agreement": "The 5 values agree on its sign. They span 10 kJ/mol, or 9% of ωB97M-V's.", "its_parts_kJ_per_mol": {"ωB97M-V electronic energy": 135.5, "spin–orbit shift": -7.1, "PBE0-D3(BJ) zero-point energy": -22.2, "heating to 298 K": 1.7}, "PBE0-D3(BJ)_entropy_at_298_K_J_per_mol_K": 180, "ωB97M-V_Gibbs_energy_at_1_bar_kJ_per_mol": {"298 K": 54, "500 K": 16, "700 K": -23}, "D3(BJ)_dispersion's_part_of_PBE0's_value_kJ_per_mol": 11.7}, "barrier": {"path": "One step, in the reactant's spin, in which a hydrogen moves from the ligand's β carbon to the centre, through a four-membered ring. No other mechanism was searched, and one may be faster.", "search": "It's the lowest found in 32 tries with the learned potential OrbMol-v2, refined in PBE0-D3(BJ). Only the potential's own saddle, which lies close by, was followed downhill to both sides.", "check_against_measurements": "This reaction counts as unchecked, as the check had too few cases like it. A check on 9 measured activation energies (of β-hydride elimination from alkyls of B, Al and Ga, and of the decay of SiH4, Si2H6 and GeH4) missed its marks, as only 5 gave a saddle in PBE0. With ωB97M-V added for such saddles, 9 of the same cases give one, and ωB97M-V is off by a mean of 10 kJ/mol (6.3%), and most on Si2H6, whose saddle lies under its products. Its changes between like molecules are 83% off, and too few are clear for a verdict.", "notes": ["In enthalpy the saddle lies below the separate products, so parting those takes more than this barrier."], "from_the_separate_reactants_to_the_saddle_without_tunnelling": {"enthalpy_at_298_K_kJ_per_mol": {"ωB97M-V": 94.7, "PBE0-D3(BJ)": 89.8, "r²SCAN-D4": 84.6, "ωB97M(2)": 102.5, "CCSD(T)": 101.1}, "agreement": "The 5 values agree on its sign. They span 18 kJ/mol, or 19% of ωB97M-V's.", "its_parts_kJ_per_mol": {"ωB97M-V electronic energy": 112.1, "spin–orbit shift": 0.3, "PBE0-D3(BJ) zero-point energy": -17.0, "heating to 298 K": -0.8}, "PBE0-D3(BJ)_entropy_at_298_K_J_per_mol_K": -9, "ωB97M-V_Gibbs_energy_at_1_bar_kJ_per_mol": {"298 K": 97, "500 K": 98, "700 K": 98}, "D3(BJ)_dispersion's_part_of_PBE0's_value_kJ_per_mol": -3.2}, "saddle_in_PBE0-D3(BJ)": {"imaginary_wavenumber_cm⁻¹": 563, "breaking": [{"bond": "C–H", "length_Å": 1.782, "order": 0.22}, {"bond": "Pb–O", "length_Å": 2.358, "order": 0.35}], "forming": [{"bond": "Pb–H", "length_Å": 1.938, "order": 0.63}], "moving_hydrogen's_intrinsic_charge_e": -0.16, "centre's_intrinsic_charge_e": 0.81, "atoms_Å": "Pb 0.000 0.000 0.000; C 1.130 3.115 1.719; C 1.025 1.633 1.950; C 0.513 1.170 3.283; O 1.781 0.864 1.281; H 2.001 3.468 2.283; H 1.304 3.328 0.666; H 0.252 3.651 2.075; H -0.547 1.479 1.126; H 0.156 0.143 3.210; H -0.275 1.817 3.665; H 1.358 1.195 3.979; C 1.047 -2.755 2.479; C -0.116 -2.669 1.504; C -1.230 -3.629 1.877; O -0.634 -1.362 1.474; H 1.476 -3.760 2.499; H 0.704 -2.507 3.487; H 1.832 -2.046 2.206; H 0.260 -2.966 0.507; H -1.625 -3.369 2.862; H -0.873 -4.661 1.906; H -2.047 -3.563 1.157"}}, "rates": {"method": "Transition-state theory for this one path, with no tunnelling or recrossing. It's capped where the step or its reverse would outrun the collisions of hard spheres 5 Å across. It's the forward rate alone, in the high-pressure limit, so a small molecule at a reactor's pressure can be far slower, and a surface far faster. The rates aren't checked against measurements, and an error of 10 kJ/mol changes one 8-fold at 300 °C. The methods share their entropies, whose error can be tenfold too, and isn't in the spread.", "200 °C": {"log10_of_the_rate_per_s": {"ωB97M-V": 2.2, "PBE0-D3(BJ)": 2.8, "r²SCAN-D4": 3.3, "ωB97M(2)": 1.4, "CCSD(T)": 1.5}, "spread_across_methods_in_powers_of_ten": 2.0, "in_ωB97M-V": {"set_by": "the saddle", "ΔH_kJ_per_mol": 95, "log10_of_the_prefactor_of_exp(−ΔH/RT)_per_s": 12.7}}, "300 °C": {"log10_of_the_rate_per_s": {"ωB97M-V": 4.2, "PBE0-D3(BJ)": 4.6, "r²SCAN-D4": 5.1, "ωB97M(2)": 3.5, "CCSD(T)": 3.6}, "spread_across_methods_in_powers_of_ten": 1.6, "in_ωB97M-V": {"set_by": "the saddle", "ΔH_kJ_per_mol": 95, "log10_of_the_prefactor_of_exp(−ΔH/RT)_per_s": 12.8}}, "400 °C": {"log10_of_the_rate_per_s": {"ωB97M-V": 5.6, "PBE0-D3(BJ)": 6.0, "r²SCAN-D4": 6.4, "ωB97M(2)": 5.0, "CCSD(T)": 5.1}, "spread_across_methods_in_powers_of_ten": 1.4, "in_ωB97M-V": {"set_by": "the saddle", "ΔH_kJ_per_mol": 95, "log10_of_the_prefactor_of_exp(−ΔH/RT)_per_s": 12.9}}}, "species": [{"species": "Pb(OiPr)2", "name": "diisopropoxolead", "formula": "C6H14O2Pb", "spin": "singlet", "spins_tried": ["singlet", "triplet"], "starts_relaxed": {"by the learned potential": 38, "by DFT, until clearly higher": 6}, "in_PBE0-D3(BJ)": {"bonds_to_the_centre": [{"ligand": "OiPr", "count": 1, "distances_Å": {"Pb–O": 2.09}, "bond_order": 0.79, "relaxed_force_constant_N_per_m": 241, "ligand's_intrinsic_charge_e": -0.5}, {"ligand": "OiPr", "count": 1, "distances_Å": {"Pb–O": 2.067}, "bond_order": 0.86, "relaxed_force_constant_N_per_m": 258, "ligand's_intrinsic_charge_e": -0.47}], "angles_degrees": {"O–Pb–O": [94]}, "centre's_charge_e": {"intrinsic": 0.96, "Bader": 1.23}, "dipole_moment_D": 2.7, "highest_filled_level_eV": -7.11, "orbital_gap_eV": 5.07, "zero_point_energy_kJ_per_mol": 510.5, "entropy_at_298_K_J_per_mol_K": 487, "strongest_harmonic_infrared_bands_[cm⁻¹,km/mol]": [[996, 128], [1153, 214], [1162, 93], [3042, 97], [3126, 153]], "atoms_Å": "Pb 0.000 0.000 0.000; C 3.592 1.958 -0.119; C 2.472 1.644 0.857; C 2.949 1.715 2.297; O 1.971 0.357 0.595; H 4.389 1.220 -0.015; H 3.227 1.918 -1.147; H 4.010 2.951 0.061; H 1.685 2.409 0.725; H 2.129 1.499 2.984; H 3.349 2.704 2.534; H 3.734 0.973 2.462; C 1.091 -4.145 0.675; C 1.451 -2.740 0.230; C 2.360 -2.749 -0.987; O 0.251 -2.051 -0.060; H 1.986 -4.713 0.936; H 0.568 -4.670 -0.128; H 0.435 -4.112 1.545; H 1.985 -2.235 1.045; H 1.847 -3.212 -1.833; H 3.276 -3.310 -0.787; H 2.641 -1.729 -1.255"}}, {"species": "PbH(OiPr)", "name": "hydrido(isopropoxo)lead", "formula": "C3H8OPb", "spin": "singlet", "spins_tried": ["singlet", "triplet"], "starts_relaxed": {"by the learned potential": 38, "by DFT, until clearly higher": 5}, "in_PBE0-D3(BJ)": {"bonds_to_the_centre": [{"ligand": "H", "count": 1, "distances_Å": {"Pb–H": 1.864}, "bond_order": 0.94, "relaxed_force_constant_N_per_m": 143, "ligand's_intrinsic_charge_e": -0.2}, {"ligand": "OiPr", "count": 1, "distances_Å": {"Pb–O": 2.073}, "bond_order": 0.9, "relaxed_force_constant_N_per_m": 261, "ligand's_intrinsic_charge_e": -0.45}], "angles_degrees": {"H–Pb–O": [93]}, "centre's_charge_e": {"intrinsic": 0.65, "Bader": 1.0}, "dipole_moment_D": 1.69, "highest_filled_level_eV": -6.89, "orbital_gap_eV": 4.48, "zero_point_energy_kJ_per_mol": 268.8, "entropy_at_298_K_J_per_mol_K": 371, "strongest_harmonic_infrared_bands_[cm⁻¹,km/mol]": [[562, 75], [1001, 87], [1159, 153], [1560, 527], [3125, 108]], "atoms_Å": "Pb 0.000 0.000 0.000; H -1.046 -1.515 -0.289; C -2.064 -0.372 3.564; C -2.307 -0.012 2.109; C -3.509 0.903 1.954; O -1.164 0.632 1.595; H -1.206 -1.040 3.654; H -1.856 0.531 4.142; H -2.935 -0.870 3.996; H -2.499 -0.940 1.547; H -3.676 1.138 0.901; H -4.412 0.434 2.350; H -3.338 1.839 2.490"}}, {"species": "Me2CO", "name": "acetone", "formula": "C3H6O", "smiles": "CC(C)=O", "spin": "singlet"}], "run_times": ["search over shapes, conformers and spins, with the learned potential OrbMol-v2, 3 runs (10 to 23 atoms): 17 to 219 s each on 4 vCPUs (AMD EPYC, Intel Xeon).", "PBE0-D3(BJ) relaxations and vibrations, in the DFT code, 2 runs (13 to 23 atoms): 342 to 1,089 s each on 8 vCPUs (AMD EPYC).", "single points in four functionals, with PBE0's charges and bond orders, in the DFT code, 3 runs (13 to 23 atoms): 134 to 226 s each on 8 vCPUs (AMD EPYC).", "PBE0-D3(BJ) relaxations and vibrations, in the DFT code (10 atoms): 15 s on 4 vCPUs (AMD EPYC).", "single points in four functionals, with PBE0's charges and bond orders, in the DFT code (10 atoms): 29 s on 4 vCPUs (AMD EPYC).", "PBE0 single points without and with spin–orbit coupling, in the DFT code, 2 runs (23 atoms): 18 to 25 s each on 8 vCPUs (AMD EPYC).", "CCSD(T) in a triple-zeta basis, and MP2 in a quadruple-zeta one, in the DFT code, 2 runs (23 atoms): 23 to 39 s each on one H200.", "PBE0 single points without and with spin–orbit coupling, in the DFT code, 2 runs (10 to 13 atoms): 5 to 16 s each on 4 vCPUs (AMD EPYC).", "CCSD(T) in a triple-zeta basis, and MP2 in a quadruple-zeta one, in the DFT code (13 atoms): 64 s on 16 vCPUs (AMD EPYC).", "CCSD(T) in a triple-zeta basis, and MP2 in a quadruple-zeta one, in the DFT code (10 atoms): 11 s on 8 vCPUs (AMD EPYC).", "search for the saddle point, with the learned potential OrbMol-v2 (23 atoms): 451 s on 4 vCPUs (AMD EPYC).", "PBE0-D3(BJ) saddle search and vibrations, in the DFT code (23 atoms): 391 s on 8 vCPUs (AMD EPYC)."]}